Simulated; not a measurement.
{"material": "amorphous Hf₀.₈Sn₀.₂O₂ on 4H-SiC", "family": "amorphous insulators on GaN and silicon carbide", "design": {"channel": "4H-SiC", "host": "Hf", "guest": "Sn", "share": 0.2, "nitrogen": 0}, "what": "one periodic stack of amorphous Hf₀.₈Sn₀.₂O₂ and 4H-SiC(0001), with two interfaces", "formula": "Hf24Sn6C120H24O72Si120", "method": "Quenched from the melt with the learned potential PET-MAD, and partly relaxed in r²SCAN with the channel's inner planes held. The barriers use this stack's line-up, HSE06 edges for the channel, and dielectric-dependent PBE0 edges for the vibrating glass. The channel is two mirrored halves, whose backs are capped with hydrogen and face each other across a gap.", "check_against_measurements": {"summary": "Barriers for holes were compared with 18 photoemission values from three groups, mostly of simple oxides on GaN. A change of insulator within one group's values was 0.63 eV off, against 1.03 eV for predicting no change, but among the metal oxides alone it was hardly better than predicting no change. Barriers for electrons failed the same check (1.6 eV off, no better than no change), and oxynitrides, the interface's own dipole and the other properties are unchecked.", "properties": {"barrier for holes": {"bar": "missed, with an error in a change of 0.63 eV, where 0.5 was allowed and predicting no change gives 1.03", "least_change_taken_as_resolved": "0.65 eV"}}, "failed": {"barrier for electrons": "an error in a change of 1.63 eV, against a bar of 0.50 and 1.60 for predicting no change"}}, "known_limit": "Against 12 measured cases on GaN and SiC, ten of this method's conduction edges were within about 0.8 eV, as often high as low. MgO's was about 3 eV too low, and that of an oxide of Al and Ti 1.5 eV too high. So a change in the barrier for electrons between insulators was no better than predicting none.", "caveats": ["By our own rule, a cell is partly crystallised if its cations' strongest Bragg peak is over half a perfect crystal's. Glassy ones have 0.15 to 0.4 of it, and some lie between.", "The hybrid's gaps of these glasses can miss those of real films by about 2 eV either way. Silica's is 9.9 eV against a measured 8.9 (Afanas'ev and Stesmans, 2000), and MgO's barriers on GaN are 2.3 eV for holes and 0.1 for electrons, against a measured 1.2 and 2.8 (Supardan and colleagues, 2019)."], "against_photoemission": "This very pair wasn't compared. In the check's HfO₂ on 4H-SiC, the insulator's conduction edge over the channel's valence edge is 0.23 eV above one group's measured value, and the barrier for holes is 0.57 eV above one group's measured value. This design may miss by another amount.", "quench_ps": 13.8, "partly_crystallised": false, "strongest_bragg_peak_of_the_cations": 0.295, "barriers_ev": {"electrons": null, "holes": null}, "r2scan_gap_at_one_k_point_ev": 0.026, "largest_force_left_ev_angstrom": 0.085, "structure_from_learned_potential": {"lattice_angstrom": [[9.228, 5.328, 0.0], [-9.228, 5.328, 0.0], [0.0, 0.0, 43.519]], "sites_fractional": [["Si", 0.0107, 0.5089, 0.6322], ["Si", 0.1711, 0.8393, 0.6295], ["Si", 0.0015, 0.0041, 0.6293], ["Si", 0.1679, 0.3336, 0.631], ["Si", 0.3382, 0.6735, 0.6289], ["Si", 0.3364, 0.1702, 0.6278], ["Si", 0.5042, 0.5053, 0.6315], ["Si", 0.668, 0.8388, 0.6304], ["Si", 0.5024, 0.0062, 0.6291], ["Si", 0.6707, 0.3403, 0.6308], ["Si", 0.8364, 0.6718, 0.6316], ["Si", 0.8357, 0.1732, 0.6291], ["C", 0.1719, 0.6731, 0.6151], ["C", 0.3361, 0.003, 0.6141], ["C", 0.1679, 0.1694, 0.6146], ["C", 0.3359, 0.5029, 0.6165], ["C", 0.5038, 0.8391, 0.6147], ["C", 0.504, 0.3402, 0.6153], ["C", 0.6695, 0.6715, 0.6163], ["C", 0.8343, 0.0038, 0.6153], ["C", 0.6686, 0.1727, 0.615], ["C", 0.84, 0.5062, 0.6168], ["C", 0.0024, 0.8368, 0.6156], ["C", 0.0041, 0.3391, 0.616], ["Si", 0.1671, 0.6675, 0.572], ["Si", 0.3336, 0.9999, 0.5715], ["Si", 0.1664, 0.1671, 0.5718], ["Si", 0.3337, 0.5, 0.5726], ["Si", 0.5007, 0.8344, 0.5718], ["Si", 0.501, 0.3352, 0.5722], ["Si", 0.6671, 0.6673, 0.5726], ["Si", 0.8331, 0.0002, 0.5721], ["Si", 0.6669, 0.1679, 0.572], ["Si", 0.8349, 0.5012, 0.573], ["Si", 0.0, 0.8334, 0.5722], ["Si", 0.0008, 0.3347, 0.5725], ["C", 0.1667, 0.5, 0.5575], ["C", 0.3333, 0.8333, 0.5575], ["C", 0.1667, 1.0, 0.5575], ["C", 0.3333, 0.3333, 0.5575], ["C", 0.5, 0.6667, 0.5575], ["C", 0.5, 0.1667, 0.5575], ["C", 0.6667, 0.5, 0.5575], ["C", 0.8333, 0.8333, 0.5575], ["C", 0.6667, 1.0, 0.5575], ["C", 0.8333, 0.3333, 0.5575], ["C", 0.0, 0.6667, 0.5575], ["C", 0.0, 0.1667, 0.5575], ["Si", 0.1667, 0.5, 0.514], ["Si", 0.3333, 0.8333, 0.514], ["Si", 0.1667, 1.0, 0.514], ["Si", 0.3333, 0.3333, 0.514], ["Si", 0.5, 0.6667, 0.514], ["Si", 0.5, 0.1667, 0.514], ["Si", 0.6667, 0.5, 0.514], ["Si", 0.8333, 0.8333, 0.514], ["Si", 0.6667, 1.0, 0.514], ["Si", 0.8333, 0.3333, 0.514], ["Si", 0.0, 0.6667, 0.514], ["Si", 0.0, 0.1667, 0.514], ["C", 0.1667, 0.6667, 0.4995], ["C", 0.3333, 0.0, 0.4995], ["C", 0.1667, 0.1667, 0.4995], ["C", 0.3333, 0.5, 0.4995], ["C", 0.5, 0.8333, 0.4995], ["C", 0.5, 0.3333, 0.4995], ["C", 0.6667, 0.6667, 0.4995], ["C", 0.8333, 0.0, 0.4995], ["C", 0.6667, 0.1667, 0.4995], ["C", 0.8333, 0.5, 0.4995], ["C", 0.0, 0.8333, 0.4995], ["C", 0.0, 0.3333, 0.4995], ["Si", 0.1667, 0.6667, 0.4561], ["Si", 0.3333, 0.0, 0.4561], ["Si", 0.1667, 0.1667, 0.4561], ["Si", 0.3333, 0.5, 0.4561], ["Si", 0.5, 0.8333, 0.4561], ["Si", 0.5, 0.3333, 0.4561], ["Si", 0.6667, 0.6667, 0.4561], ["Si", 0.8333, 0.0, 0.4561], ["Si", 0.6667, 0.1667, 0.4561], ["Si", 0.8333, 0.5, 0.4561], ["Si", 0.0, 0.8333, 0.4561], ["Si", 0.0, 0.3333, 0.4561], ["C", 1.0, 0.5, 0.4418], ["C", 0.1667, 0.8333, 0.4418], ["C", 0.0, 0.0, 0.4418], ["C", 0.1667, 0.3333, 0.4418], ["C", 0.3333, 0.6667, 0.4418], ["C", 0.3333, 0.1667, 0.4418], ["C", 0.5, 0.5, 0.4418], ["C", 0.6667, 0.8333, 0.4418], ["C", 0.5, 1.0, 0.4418], ["C", 0.6667, 0.3333, 0.4418], ["C", 0.8333, 0.6667, 0.4418], ["C", 0.8333, 0.1667, 0.4418], ["Si", 1.0, 0.5, 0.3983], ["Si", 0.1667, 0.8333, 0.3983], ["Si", 0.0, 0.0, 0.3983], ["Si", 0.1667, 0.3333, 0.3983], ["Si", 0.3333, 0.6667, 0.3983], ["Si", 0.3333, 0.1667, 0.3983], ["Si", 0.5, 0.5, 0.3983], ["Si", 0.6667, 0.8333, 0.3983], ["Si", 0.5, 1.0, 0.3983], ["Si", 0.6667, 0.3333, 0.3983], ["Si", 0.8333, 0.6667, 0.3983], ["Si", 0.8333, 0.1667, 0.3983], ["C", 0.1667, 0.6667, 0.3838], ["C", 0.3333, 0.0, 0.3838], ["C", 0.1667, 0.1667, 0.3838], ["C", 0.3333, 0.5, 0.3838], ["C", 0.5, 0.8333, 0.3838], ["C", 0.5, 0.3333, 0.3838], ["C", 0.6667, 0.6667, 0.3838], ["C", 0.8333, 0.0, 0.3838], ["C", 0.6667, 0.1667, 0.3838], ["C", 0.8333, 0.5, 0.3838], ["C", 0.0, 0.8333, 0.3838], ["C", 0.0, 0.3333, 0.3838], ["H", 0.1667, 0.6667, 0.3592], ["H", 0.3333, 0.0, 0.3592], ["H", 0.1667, 0.1667, 0.3592], ["H", 0.3333, 0.5, 0.3592], ["H", 0.5, 0.8333, 0.3592], ["H", 0.5, 0.3333, 0.3592], ["H", 0.6667, 0.6667, 0.3592], ["H", 0.8333, 0.0, 0.3592], ["H", 0.6667, 0.1667, 0.3592], ["H", 0.8333, 0.5, 0.3592], ["H", 0.0, 0.8333, 0.3592], ["H", 0.0, 0.3333, 0.3592], ["Si", 0.0014, 0.5013, 0.9983], ["Si", 0.1639, 0.831, 0.9989], ["Si", 0.001, 0.0014, 0.9998], ["Si", 0.164, 0.3325, 0.9986], ["Si", 0.3327, 0.6678, 0.9987], ["Si", 0.3318, 0.1691, 0.9991], ["Si", 0.5019, 0.4994, 0.9992], ["Si", 0.663, 0.832, 0.9993], ["Si", 0.5011, 1.0, 0.9993], ["Si", 0.6633, 0.3284, 0.0013], ["Si", 0.8296, 0.6678, 0.9988], ["Si", 0.8323, 0.1681, 0.9991], ["C", 0.1665, 0.6674, 0.0144], ["C", 0.3316, 0.0002, 0.0129], ["C", 0.1654, 0.1671, 0.0145], ["C", 0.3335, 0.4998, 0.0129], ["C", 0.4984, 0.8328, 0.0144], ["C", 0.4983, 0.333, 0.0149], ["C", 0.665, 0.6665, 0.0145], ["C", 0.8326, 0.9997, 0.0133], ["C", 0.6664, 0.165, 0.0156], ["C", 0.8322, 0.5007, 0.013], ["C", 0.9983, 0.8329, 0.0139], ["C", 0.9993, 0.3342, 0.0139], ["Si", 0.1668, 0.6669, 0.0574], ["Si", 0.3329, 0.9999, 0.057], ["Si", 0.1664, 0.1668, 0.0576], ["Si", 0.3334, 0.5, 0.0569], ["Si", 0.4996, 0.8332, 0.0574], ["Si", 0.4994, 0.3333, 0.0578], ["Si", 0.6663, 0.6665, 0.0576], ["Si", 0.8331, 0.0, 0.0572], ["Si", 0.6667, 0.1661, 0.058], ["Si", 0.8336, 0.5006, 0.0571], ["Si", 0.9996, 0.833, 0.0574], ["Si", 0.9999, 0.3336, 0.0572], ["C", 0.1667, 0.5, 0.0722], ["C", 0.3333, 0.8333, 0.0722], ["C", 0.1667, 1.0, 0.0722], ["C", 0.3333, 0.3333, 0.0722], ["C", 0.5, 0.6667, 0.0722], ["C", 0.5, 0.1667, 0.0722], ["C", 0.6667, 0.5, 0.0722], ["C", 0.8333, 0.8333, 0.0722], ["C", 0.6667, 1.0, 0.0722], ["C", 0.8333, 0.3333, 0.0722], ["C", 0.0, 0.6667, 0.0722], ["C", 0.0, 0.1667, 0.0722], ["Si", 0.1667, 0.5, 0.1157], ["Si", 0.3333, 0.8333, 0.1157], ["Si", 0.1667, 1.0, 0.1157], ["Si", 0.3333, 0.3333, 0.1157], ["Si", 0.5, 0.6667, 0.1157], ["Si", 0.5, 0.1667, 0.1157], ["Si", 0.6667, 0.5, 0.1157], ["Si", 0.8333, 0.8333, 0.1157], ["Si", 0.6667, 1.0, 0.1157], ["Si", 0.8333, 0.3333, 0.1157], ["Si", 0.0, 0.6667, 0.1157], ["Si", 0.0, 0.1667, 0.1157], ["C", 0.1667, 0.6667, 0.1302], ["C", 0.3333, 0.0, 0.1302], ["C", 0.1667, 0.1667, 0.1302], ["C", 0.3333, 0.5, 0.1302], ["C", 0.5, 0.8333, 0.1302], ["C", 0.5, 0.3333, 0.1302], ["C", 0.6667, 0.6667, 0.1302], ["C", 0.8333, 0.0, 0.1302], ["C", 0.6667, 0.1667, 0.1302], ["C", 0.8333, 0.5, 0.1302], ["C", 0.0, 0.8333, 0.1302], ["C", 0.0, 0.3333, 0.1302], ["Si", 0.1667, 0.6667, 0.1736], ["Si", 0.3333, 0.0, 0.1736], ["Si", 0.1667, 0.1667, 0.1736], ["Si", 0.3333, 0.5, 0.1736], ["Si", 0.5, 0.8333, 0.1736], ["Si", 0.5, 0.3333, 0.1736], ["Si", 0.6667, 0.6667, 0.1736], ["Si", 0.8333, 0.0, 0.1736], ["Si", 0.6667, 0.1667, 0.1736], ["Si", 0.8333, 0.5, 0.1736], ["Si", 0.0, 0.8333, 0.1736], ["Si", 0.0, 0.3333, 0.1736], ["C", 1.0, 0.5, 0.1879], ["C", 0.1667, 0.8333, 0.1879], ["C", 0.0, 0.0, 0.1879], ["C", 0.1667, 0.3333, 0.1879], ["C", 0.3333, 0.6667, 0.1879], ["C", 0.3333, 0.1667, 0.1879], ["C", 0.5, 0.5, 0.1879], ["C", 0.6667, 0.8333, 0.1879], ["C", 0.5, 1.0, 0.1879], ["C", 0.6667, 0.3333, 0.1879], ["C", 0.8333, 0.6667, 0.1879], ["C", 0.8333, 0.1667, 0.1879], ["Si", 1.0, 0.5, 0.2314], ["Si", 0.1667, 0.8333, 0.2314], ["Si", 0.0, 0.0, 0.2314], ["Si", 0.1667, 0.3333, 0.2314], ["Si", 0.3333, 0.6667, 0.2314], ["Si", 0.3333, 0.1667, 0.2314], ["Si", 0.5, 0.5, 0.2314], ["Si", 0.6667, 0.8333, 0.2314], ["Si", 0.5, 1.0, 0.2314], ["Si", 0.6667, 0.3333, 0.2314], ["Si", 0.8333, 0.6667, 0.2314], ["Si", 0.8333, 0.1667, 0.2314], ["C", 0.1667, 0.6667, 0.2459], ["C", 0.3333, 0.0, 0.2459], ["C", 0.1667, 0.1667, 0.2459], ["C", 0.3333, 0.5, 0.2459], ["C", 0.5, 0.8333, 0.2459], ["C", 0.5, 0.3333, 0.2459], ["C", 0.6667, 0.6667, 0.2459], ["C", 0.8333, 0.0, 0.2459], ["C", 0.6667, 0.1667, 0.2459], ["C", 0.8333, 0.5, 0.2459], ["C", 0.0, 0.8333, 0.2459], ["C", 0.0, 0.3333, 0.2459], ["H", 0.1667, 0.6667, 0.2705], ["H", 0.3333, 0.0, 0.2705], ["H", 0.1667, 0.1667, 0.2705], ["H", 0.3333, 0.5, 0.2705], ["H", 0.5, 0.8333, 0.2705], ["H", 0.5, 0.3333, 0.2705], ["H", 0.6667, 0.6667, 0.2705], ["H", 0.8333, 0.0, 0.2705], ["H", 0.6667, 0.1667, 0.2705], ["H", 0.8333, 0.5, 0.2705], ["H", 0.0, 0.8333, 0.2705], ["H", 0.0, 0.3333, 0.2705], ["Hf", 0.6317, 0.5501, 0.7742], ["O", 0.2128, 0.9722, 0.84], ["O", 0.6706, 0.3528, 0.6677], ["O", 0.1746, 0.8428, 0.6675], ["O", 0.6506, 0.8169, 0.9621], ["O", 0.3072, 0.8315, 0.9023], ["O", 0.6534, 0.8423, 0.6684], ["Sn", 0.5132, 0.7063, 0.8145], ["O", 0.3314, 0.1892, 0.9618], ["O", 0.0415, 0.5279, 0.6688], ["O", 0.114, 0.8148, 0.7891], ["O", 0.338, 0.3179, 0.9111], ["Sn", 0.8199, 0.2746, 0.8178], ["O", 0.442, 0.9689, 0.8519], ["Hf", 0.979, 0.7844, 0.8293], ["O", 0.5656, 0.5736, 0.7282], ["Hf", 0.2888, 0.842, 0.8183], ["O", 0.8361, 0.6466, 0.7951], ["O", 0.2196, 0.3675, 0.8547], ["O", 0.6766, 0.7639, 0.7844], ["Hf", 0.5163, 0.3198, 0.9317], ["O", 0.8247, 0.685, 0.961], ["O", 0.881, 0.1535, 0.8446], ["Hf", 0.6328, 0.6762, 0.9303], ["O", 0.6339, 0.8536, 0.8484], ["O", 0.9858, 0.1345, 0.9028], ["Hf", 0.4207, 0.4368, 0.8706], ["O", 0.9936, 0.6661, 0.911], ["O", 0.8348, 0.1759, 0.6662], ["Hf", 0.4758, 0.8267, 0.88], ["O", 0.5138, 0.0046, 0.9626], ["Hf", 0.4914, 0.6695, 0.7013], ["O", 0.4069, 0.0346, 0.7882], ["Sn", 0.6884, 0.0348, 0.6951], ["O", 0.34, 0.1632, 0.6642], ["O", 0.834, 0.6486, 0.8571], ["Hf", 0.6282, 0.4449, 0.7039], ["O", 0.5855, 0.1121, 0.7211], ["Hf", 0.1727, 0.6529, 0.9323], ["O", 0.422, 0.247, 0.8581], ["Sn", 0.1974, 0.6868, 0.697], ["O", 0.25, 0.2254, 0.8003], ["O", 0.1539, 0.3089, 0.7382], ["O", 0.4097, 0.5391, 0.7814], ["Hf", 0.8309, 0.5093, 0.8869], ["O", 0.7585, 0.5099, 0.7417], ["O", 0.4057, 0.7885, 0.7879], ["O", 0.0158, 0.0038, 0.9616], ["O", 0.0154, 0.5131, 0.9615], ["O", 0.885, 0.8197, 0.7367], ["Hf", 0.9721, 0.6563, 0.7609], ["O", 0.1541, 0.5277, 0.8974], ["O", 0.5333, 0.5495, 0.835], ["Hf", 0.9884, 0.844, 0.6984], ["O", 0.5905, 0.8578, 0.725], ["O", 0.6584, 0.9885, 0.9011], ["O", 0.0728, 0.3714, 0.8075], ["O", 0.6446, 0.3068, 0.9644], ["Hf", 0.9918, 0.8333, 0.932], ["Hf", 0.0691, 0.1759, 0.8226], ["Hf", 0.4043, 0.1968, 0.8124], ["O", 0.326, 0.6698, 0.9614], ["O", 0.8764, 0.069, 0.7179], ["O", 0.1461, 0.8177, 0.961], ["O", 0.5047, 0.0132, 0.6668], ["O", 0.963, 0.9617, 0.844], ["O", 0.4712, 0.131, 0.9128], ["Hf", 0.2078, 0.4683, 0.7661], ["O", 0.4652, 0.2731, 0.7191], ["Hf", 0.8076, 0.9462, 0.7598], ["Hf", 0.4964, 0.96, 0.7572], ["O", 0.6921, 0.038, 0.7732], ["O", 0.1632, 0.316, 0.668], ["Hf", 0.129, 0.5037, 0.8534], ["O", 0.838, 0.6837, 0.6692], ["O", 0.8185, 0.8207, 0.9079], ["O", 0.106, 0.6842, 0.8393], ["O", 0.5221, 0.4997, 0.9612], ["Hf", 0.835, 0.9911, 0.8754], ["Hf", 0.3822, 0.0777, 0.7005], ["O", 0.0376, 0.7016, 0.7165], ["O", 0.8228, 0.1679, 0.962], ["Hf", 0.0881, 0.1792, 0.7036], ["O", 0.516, 0.5208, 0.6696], ["O", 0.561, 0.3585, 0.7916], ["O", 0.9675, 0.0695, 0.7854], ["O", 0.1664, 0.0422, 0.7125], ["O", 0.9951, 0.9998, 0.6667], ["O", 0.3497, 0.6847, 0.6666], ["O", 0.3419, 0.6818, 0.8429], ["O", 0.298, 0.5997, 0.7225], ["Sn", 0.3196, 0.0231, 0.8818], ["Sn", 0.1488, 0.1833, 0.9314], ["O", 0.1519, 0.0044, 0.9082], ["O", 0.0724, 0.5468, 0.7628], ["O", 0.1558, 0.3254, 0.9615], ["O", 0.3299, 0.8806, 0.7214], ["O", 0.625, 0.4991, 0.9032], ["Hf", 0.6666, 0.1346, 0.9326], ["O", 0.4843, 0.6499, 0.8984], ["O", 0.9088, 0.4207, 0.8566], ["O", 0.7295, 0.3234, 0.9105]]}, "structure_after_r2scan": {"lattice_angstrom": [[9.228, 5.328, 0.0], [-9.228, 5.328, 0.0], [0.0, 0.0, 43.519]], "sites_fractional": [["Si", 0.0096, 0.5062, 0.6324], ["Si", 0.1703, 0.8373, 0.6297], ["Si", 0.0003, 0.0012, 0.6295], ["Si", 0.1672, 0.3313, 0.6314], ["Si", 0.3375, 0.671, 0.629], ["Si", 0.3354, 0.168, 0.6284], ["Si", 0.5032, 0.5025, 0.6313], ["Si", 0.6668, 0.8359, 0.6304], ["Si", 0.5016, 0.0037, 0.6293], ["Si", 0.6697, 0.3374, 0.6309], ["Si", 0.8354, 0.6691, 0.6316], ["Si", 0.8347, 0.1705, 0.6297], ["C", 0.1707, 0.6706, 0.6153], ["C", 0.3348, 0.0008, 0.6144], ["C", 0.1667, 0.1668, 0.6149], ["C", 0.3345, 0.5004, 0.6167], ["C", 0.5024, 0.8365, 0.6148], ["C", 0.5024, 0.3371, 0.6155], ["C", 0.6682, 0.6688, 0.6163], ["C", 0.8332, 0.0013, 0.6155], ["C", 0.6678, 0.17, 0.6153], ["C", 0.8383, 0.503, 0.617], ["C", 0.0012, 0.8341, 0.6157], ["C", 0.0026, 0.3362, 0.6163], ["Si", 0.1674, 0.6675, 0.5722], ["Si", 0.3338, 1.0, 0.5717], ["Si", 0.1666, 0.167, 0.572], ["Si", 0.3337, 0.4998, 0.5727], ["Si", 0.5008, 0.8343, 0.5719], ["Si", 0.501, 0.3348, 0.5723], ["Si", 0.6672, 0.6672, 0.5726], ["Si", 0.8332, 0.0002, 0.5722], ["Si", 0.6671, 0.1678, 0.5722], ["Si", 0.8349, 0.5009, 0.573], ["Si", 0.0003, 0.8334, 0.5723], ["Si", 0.0008, 0.3344, 0.5727], ["C", 0.1667, 0.5, 0.5575], ["C", 0.3333, 0.8333, 0.5575], ["C", 0.1667, 1.0, 0.5575], ["C", 0.3333, 0.3333, 0.5575], ["C", 0.5, 0.6667, 0.5575], ["C", 0.5, 0.1667, 0.5575], ["C", 0.6667, 0.5, 0.5575], ["C", 0.8333, 0.8333, 0.5575], ["C", 0.6667, 1.0, 0.5575], ["C", 0.8333, 0.3333, 0.5575], ["C", 0.0, 0.6667, 0.5575], ["C", 0.0, 0.1667, 0.5575], ["Si", 0.1667, 0.5, 0.514], ["Si", 0.3333, 0.8333, 0.514], ["Si", 0.1667, 1.0, 0.514], ["Si", 0.3333, 0.3333, 0.514], ["Si", 0.5, 0.6667, 0.514], ["Si", 0.5, 0.1667, 0.514], ["Si", 0.6667, 0.5, 0.514], ["Si", 0.8333, 0.8333, 0.514], ["Si", 0.6667, 1.0, 0.514], ["Si", 0.8333, 0.3333, 0.514], ["Si", 0.0, 0.6667, 0.514], ["Si", 0.0, 0.1667, 0.514], ["C", 0.1667, 0.6667, 0.4995], ["C", 0.3333, 0.0, 0.4995], ["C", 0.1667, 0.1667, 0.4995], ["C", 0.3333, 0.5, 0.4995], ["C", 0.5, 0.8333, 0.4995], ["C", 0.5, 0.3333, 0.4995], ["C", 0.6667, 0.6667, 0.4995], ["C", 0.8333, 0.0, 0.4995], ["C", 0.6667, 0.1667, 0.4995], ["C", 0.8333, 0.5, 0.4995], ["C", 0.0, 0.8333, 0.4995], ["C", 0.0, 0.3333, 0.4995], ["Si", 0.1667, 0.6667, 0.4561], ["Si", 0.3333, 0.0, 0.4561], ["Si", 0.1667, 0.1667, 0.4561], ["Si", 0.3333, 0.5, 0.4561], ["Si", 0.5, 0.8333, 0.4561], ["Si", 0.5, 0.3333, 0.4561], ["Si", 0.6667, 0.6667, 0.4561], ["Si", 0.8333, 0.0, 0.4561], ["Si", 0.6667, 0.1667, 0.4561], ["Si", 0.8333, 0.5, 0.4561], ["Si", 0.0, 0.8333, 0.4561], ["Si", 0.0, 0.3333, 0.4561], ["C", 1.0, 0.5, 0.4418], ["C", 0.1667, 0.8333, 0.4418], ["C", 0.0, 0.0, 0.4418], ["C", 0.1667, 0.3333, 0.4418], ["C", 0.3333, 0.6667, 0.4418], ["C", 0.3333, 0.1667, 0.4418], ["C", 0.5, 0.5, 0.4418], ["C", 0.6667, 0.8333, 0.4418], ["C", 0.5, 1.0, 0.4418], ["C", 0.6667, 0.3333, 0.4418], ["C", 0.8333, 0.6667, 0.4418], ["C", 0.8333, 0.1667, 0.4418], ["Si", 1.0, 0.5, 0.3983], ["Si", 0.1667, 0.8333, 0.3983], ["Si", 0.0, 0.0, 0.3983], ["Si", 0.1667, 0.3333, 0.3983], ["Si", 0.3333, 0.6667, 0.3983], ["Si", 0.3333, 0.1667, 0.3983], ["Si", 0.5, 0.5, 0.3983], ["Si", 0.6667, 0.8333, 0.3983], ["Si", 0.5, 1.0, 0.3983], ["Si", 0.6667, 0.3333, 0.3983], ["Si", 0.8333, 0.6667, 0.3983], ["Si", 0.8333, 0.1667, 0.3983], ["C", 0.1667, 0.6667, 0.3838], ["C", 0.3333, 0.0, 0.3838], ["C", 0.1667, 0.1667, 0.3838], ["C", 0.3333, 0.5, 0.3838], ["C", 0.5, 0.8333, 0.3838], ["C", 0.5, 0.3333, 0.3838], ["C", 0.6667, 0.6667, 0.3838], ["C", 0.8333, 0.0, 0.3838], ["C", 0.6667, 0.1667, 0.3838], ["C", 0.8333, 0.5, 0.3838], ["C", 0.0, 0.8333, 0.3838], ["C", 0.0, 0.3333, 0.3838], ["H", 0.1667, 0.6667, 0.3592], ["H", 0.3333, 0.0, 0.3592], ["H", 0.1667, 0.1667, 0.3592], ["H", 0.3333, 0.5, 0.3592], ["H", 0.5, 0.8333, 0.3592], ["H", 0.5, 0.3333, 0.3592], ["H", 0.6667, 0.6667, 0.3592], ["H", 0.8333, 0.0, 0.3592], ["H", 0.6667, 0.1667, 0.3592], ["H", 0.8333, 0.5, 0.3592], ["H", 0.0, 0.8333, 0.3592], ["H", 0.0, 0.3333, 0.3592], ["Si", 0.0005, 0.4991, 0.9983], ["Si", 0.163, 0.8285, 0.9985], ["Si", 0.0005, 0.9991, 0.9995], ["Si", 0.1634, 0.33, 0.9983], ["Si", 0.3315, 0.6656, 0.9984], ["Si", 0.3314, 0.1672, 0.9991], ["Si", 0.5015, 0.4971, 0.999], ["Si", 0.6618, 0.8291, 0.9988], ["Si", 0.5008, 0.9982, 0.9993], ["Si", 0.6626, 0.3265, 0.0011], ["Si", 0.8294, 0.6664, 0.9988], ["Si", 0.8313, 0.1656, 0.9989], ["C", 0.1646, 0.6645, 0.0145], ["C", 0.33, 0.9971, 0.0129], ["C", 0.1639, 0.1642, 0.0146], ["C", 0.3319, 0.4968, 0.0127], ["C", 0.4966, 0.8295, 0.0144], ["C", 0.497, 0.3304, 0.015], ["C", 0.6636, 0.6636, 0.0146], ["C", 0.8309, 0.9964, 0.0131], ["C", 0.6649, 0.1625, 0.0156], ["C", 0.8304, 0.4978, 0.0131], ["C", 0.9973, 0.8305, 0.014], ["C", 0.9975, 0.3308, 0.0139], ["Si", 0.167, 0.6669, 0.0573], ["Si", 0.3331, 0.9998, 0.0569], ["Si", 0.1667, 0.1669, 0.0575], ["Si", 0.3336, 0.4999, 0.0568], ["Si", 0.4998, 0.833, 0.0573], ["Si", 0.4997, 0.3333, 0.0578], ["Si", 0.6665, 0.6666, 0.0575], ["Si", 0.8332, 0.9998, 0.057], ["Si", 0.667, 0.1662, 0.058], ["Si", 0.8336, 0.5004, 0.057], ["Si", 0.0, 0.8332, 0.0573], ["Si", 0.0001, 0.3335, 0.0571], ["C", 0.1667, 0.5, 0.0722], ["C", 0.3333, 0.8333, 0.0722], ["C", 0.1667, 1.0, 0.0722], ["C", 0.3333, 0.3333, 0.0722], ["C", 0.5, 0.6667, 0.0722], ["C", 0.5, 0.1667, 0.0722], ["C", 0.6667, 0.5, 0.0722], ["C", 0.8333, 0.8333, 0.0722], ["C", 0.6667, 1.0, 0.0722], ["C", 0.8333, 0.3333, 0.0722], ["C", 0.0, 0.6667, 0.0722], ["C", 0.0, 0.1667, 0.0722], ["Si", 0.1667, 0.5, 0.1157], ["Si", 0.3333, 0.8333, 0.1157], ["Si", 0.1667, 1.0, 0.1157], ["Si", 0.3333, 0.3333, 0.1157], ["Si", 0.5, 0.6667, 0.1157], ["Si", 0.5, 0.1667, 0.1157], ["Si", 0.6667, 0.5, 0.1157], ["Si", 0.8333, 0.8333, 0.1157], ["Si", 0.6667, 1.0, 0.1157], ["Si", 0.8333, 0.3333, 0.1157], ["Si", 0.0, 0.6667, 0.1157], ["Si", 0.0, 0.1667, 0.1157], ["C", 0.1667, 0.6667, 0.1302], ["C", 0.3333, 0.0, 0.1302], ["C", 0.1667, 0.1667, 0.1302], ["C", 0.3333, 0.5, 0.1302], ["C", 0.5, 0.8333, 0.1302], ["C", 0.5, 0.3333, 0.1302], ["C", 0.6667, 0.6667, 0.1302], ["C", 0.8333, 0.0, 0.1302], ["C", 0.6667, 0.1667, 0.1302], ["C", 0.8333, 0.5, 0.1302], ["C", 0.0, 0.8333, 0.1302], ["C", 0.0, 0.3333, 0.1302], ["Si", 0.1667, 0.6667, 0.1736], ["Si", 0.3333, 0.0, 0.1736], ["Si", 0.1667, 0.1667, 0.1736], ["Si", 0.3333, 0.5, 0.1736], ["Si", 0.5, 0.8333, 0.1736], ["Si", 0.5, 0.3333, 0.1736], ["Si", 0.6667, 0.6667, 0.1736], ["Si", 0.8333, 0.0, 0.1736], ["Si", 0.6667, 0.1667, 0.1736], ["Si", 0.8333, 0.5, 0.1736], ["Si", 0.0, 0.8333, 0.1736], ["Si", 0.0, 0.3333, 0.1736], ["C", 1.0, 0.5, 0.1879], ["C", 0.1667, 0.8333, 0.1879], ["C", 0.0, 0.0, 0.1879], ["C", 0.1667, 0.3333, 0.1879], ["C", 0.3333, 0.6667, 0.1879], ["C", 0.3333, 0.1667, 0.1879], ["C", 0.5, 0.5, 0.1879], ["C", 0.6667, 0.8333, 0.1879], ["C", 0.5, 1.0, 0.1879], ["C", 0.6667, 0.3333, 0.1879], ["C", 0.8333, 0.6667, 0.1879], ["C", 0.8333, 0.1667, 0.1879], ["Si", 1.0, 0.5, 0.2314], ["Si", 0.1667, 0.8333, 0.2314], ["Si", 0.0, 0.0, 0.2314], ["Si", 0.1667, 0.3333, 0.2314], ["Si", 0.3333, 0.6667, 0.2314], ["Si", 0.3333, 0.1667, 0.2314], ["Si", 0.5, 0.5, 0.2314], ["Si", 0.6667, 0.8333, 0.2314], ["Si", 0.5, 1.0, 0.2314], ["Si", 0.6667, 0.3333, 0.2314], ["Si", 0.8333, 0.6667, 0.2314], ["Si", 0.8333, 0.1667, 0.2314], ["C", 0.1667, 0.6667, 0.2459], ["C", 0.3333, 0.0, 0.2459], ["C", 0.1667, 0.1667, 0.2459], ["C", 0.3333, 0.5, 0.2459], ["C", 0.5, 0.8333, 0.2459], ["C", 0.5, 0.3333, 0.2459], ["C", 0.6667, 0.6667, 0.2459], ["C", 0.8333, 0.0, 0.2459], ["C", 0.6667, 0.1667, 0.2459], ["C", 0.8333, 0.5, 0.2459], ["C", 0.0, 0.8333, 0.2459], ["C", 0.0, 0.3333, 0.2459], ["H", 0.1667, 0.6667, 0.2705], ["H", 0.3333, 0.0, 0.2705], ["H", 0.1667, 0.1667, 0.2705], ["H", 0.3333, 0.5, 0.2705], ["H", 0.5, 0.8333, 0.2705], ["H", 0.5, 0.3333, 0.2705], ["H", 0.6667, 0.6667, 0.2705], ["H", 0.8333, 0.0, 0.2705], ["H", 0.6667, 0.1667, 0.2705], ["H", 0.8333, 0.5, 0.2705], ["H", 0.0, 0.8333, 0.2705], ["H", 0.0, 0.3333, 0.2705], ["Hf", 0.6237, 0.5335, 0.7745], ["O", 0.2073, 0.9581, 0.8403], ["O", 0.6673, 0.3448, 0.668], ["O", 0.1736, 0.8394, 0.668], ["O", 0.6462, 0.808, 0.9619], ["O", 0.3029, 0.8204, 0.9022], ["O", 0.6516, 0.8365, 0.6686], ["Sn", 0.5071, 0.6923, 0.8139], ["O", 0.3296, 0.184, 0.9619], ["O", 0.0396, 0.5232, 0.6691], ["O", 0.1067, 0.7991, 0.7896], ["O", 0.3354, 0.3123, 0.9117], ["Sn", 0.8251, 0.2625, 0.8147], ["O", 0.4368, 0.9563, 0.8516], ["Hf", 0.972, 0.7698, 0.8291], ["O", 0.5583, 0.5617, 0.7284], ["Hf", 0.2814, 0.8262, 0.8178], ["O", 0.8282, 0.6311, 0.7955], ["O", 0.2144, 0.3547, 0.8551], ["O", 0.6711, 0.7491, 0.7842], ["Hf", 0.5131, 0.3105, 0.9316], ["O", 0.8239, 0.6826, 0.9613], ["O", 0.8767, 0.1417, 0.8442], ["Hf", 0.6283, 0.6668, 0.9296], ["O", 0.6285, 0.8409, 0.8481], ["O", 0.9796, 0.1226, 0.9031], ["Hf", 0.4145, 0.4239, 0.8702], ["O", 0.9876, 0.6559, 0.9114], ["O", 0.8323, 0.1693, 0.667], ["Hf", 0.4712, 0.8142, 0.8793], ["O", 0.5129, 0.9995, 0.9627], ["Hf", 0.4882, 0.6592, 0.701], ["O", 0.4006, 0.0179, 0.7884], ["Sn", 0.684, 0.0239, 0.6948], ["O", 0.3371, 0.1594, 0.6649], ["O", 0.8289, 0.6374, 0.8577], ["Hf", 0.6228, 0.4349, 0.7039], ["O", 0.5846, 0.1014, 0.7217], ["Hf", 0.1668, 0.643, 0.9315], ["O", 0.4169, 0.2338, 0.8588], ["Sn", 0.1955, 0.6804, 0.6966], ["O", 0.2471, 0.2083, 0.8013], ["O", 0.1441, 0.2969, 0.7382], ["O", 0.4031, 0.5219, 0.7817], ["Hf", 0.8295, 0.4971, 0.8861], ["O", 0.7509, 0.496, 0.7419], ["O", 0.3969, 0.7708, 0.7871], ["O", 0.0151, 0.9983, 0.9616], ["O", 0.0115, 0.5069, 0.9616], ["O", 0.8827, 0.8056, 0.7372], ["Hf", 0.9635, 0.6436, 0.7605], ["O", 0.1394, 0.5122, 0.8971], ["O", 0.5292, 0.5387, 0.8353], ["Hf", 0.9868, 0.8356, 0.6984], ["O", 0.5881, 0.8463, 0.7254], ["O", 0.652, 0.974, 0.9011], ["O", 0.0658, 0.3548, 0.8073], ["O", 0.6415, 0.3012, 0.9644], ["Hf", 0.9876, 0.8257, 0.9314], ["Hf", 0.0643, 0.1578, 0.822], ["Hf", 0.4016, 0.1805, 0.813], ["O", 0.3212, 0.6646, 0.9613], ["O", 0.8708, 0.0562, 0.7179], ["O", 0.1423, 0.811, 0.9609], ["O", 0.5024, 0.0071, 0.6671], ["O", 0.9589, 0.9491, 0.8446], ["O", 0.4673, 0.1203, 0.9132], ["Hf", 0.2049, 0.4617, 0.7646], ["O", 0.4629, 0.2626, 0.7198], ["Hf", 0.8013, 0.9311, 0.7592], ["Hf", 0.4933, 0.9482, 0.7573], ["O", 0.6864, 0.0217, 0.7749], ["O", 0.1627, 0.3133, 0.6685], ["Hf", 0.1219, 0.4888, 0.8527], ["O", 0.8363, 0.6778, 0.6693], ["O", 0.8141, 0.8123, 0.9078], ["O", 0.0998, 0.6713, 0.8401], ["O", 0.5213, 0.4943, 0.9614], ["Hf", 0.8296, 0.98, 0.8749], ["Hf", 0.3782, 0.0687, 0.7004], ["O", 0.0358, 0.6927, 0.7167], ["O", 0.8194, 0.1621, 0.962], ["Hf", 0.0834, 0.1698, 0.7029], ["O", 0.5131, 0.5142, 0.6696], ["O", 0.5596, 0.345, 0.7934], ["O", 0.961, 0.0508, 0.7854], ["O", 0.1625, 0.034, 0.713], ["O", 0.9932, 0.9938, 0.667], ["O", 0.3485, 0.6806, 0.667], ["O", 0.3353, 0.6681, 0.8427], ["O", 0.2931, 0.5898, 0.7226], ["Sn", 0.3173, 0.0121, 0.8816], ["Sn", 0.1452, 0.1755, 0.931], ["O", 0.1521, 0.9975, 0.9085], ["O", 0.0631, 0.5331, 0.7639], ["O", 0.1523, 0.3175, 0.9614], ["O", 0.3273, 0.8708, 0.7212], ["O", 0.6245, 0.4906, 0.9037], ["Hf", 0.6639, 0.124, 0.9318], ["O", 0.4759, 0.6369, 0.8986], ["O", 0.9006, 0.4056, 0.8547], ["O", 0.7272, 0.3126, 0.9102]]}, "definitions": "The barrier for holes is the channel's valence edge less the insulator's, and that for electrons is the insulator's conduction edge less the channel's. By our own rule, the glass's valence edge passes over one filled level for every 20 anions, which in oxides usually puts it 0.2 to 0.7 eV under the highest, and with nitrogen can put it further. Its conduction edge passes over up to as many empty levels that are spread over fewer than ten atoms.", "notes_on_the_results": {"why_null": "Most of this design's stacks have no gap, so charge can cross their interfaces and pin the line-up. The mean barriers are left null, as are those of each stack with no gap."}, "run_times": ["r²SCAN and HSE06 on the channel's crystal (8 atoms): 8 s on 16 vCPUs (Intel Xeon).", "melt, quench and vibrations of the glass with PET-MAD, 6 runs (105 atoms): 1,996 to 2,386 s each on 4 vCPUs (AMD EPYC).", "r²SCAN relaxation of the glass in the DFT code, 6 runs (105 atoms): 234 to 1,373 s each on 16 vCPUs (Intel Xeon).", "levels of the glass in the DFT code, once with HSE06 and twice with dielectric-dependent PBE0, 6 runs (105 atoms): 673 to 1,485 s each on 16 vCPUs (Intel Xeon).", "melt and quench of the insulator on the channel with PET-MAD, 10 runs (270 atoms): 1,132 to 1,553 s each on 16 vCPUs (AMD EPYC, Intel Xeon).", "r²SCAN relaxation of the stack in the DFT code, 10 runs (366 atoms): 255 to 755 s each on 16 vCPUs (Intel Xeon)."]}